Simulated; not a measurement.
{"formula": "PdRuF6", "space_group": "P-31c", "property": "refractive index and optical absorption", "method": {"name": "r²SCAN by independent particles, moved to HSE06's gap, without excitons, local fields, phonons or spin–orbit coupling", "program": "dft", "known_error": "We have no test on magnets, and in our tests on 54 other crystals with direct gaps over 1.2 eV, it missed the refractive index measured below the gap by 3% on average."}, "notes": ["The onsets share the error of HSE06's gap. In our one test on a magnet of a 4d or 5d metal HSE06's gap was about 2 eV wider than the measured one, and in 44 magnetic insulators of 3d metals it missed by 0.7 eV on average.", "The remaining notes are on the crystal's structure and ground state.", "r²SCAN can choose the wrong magnetic order, or give one to a crystal that really has none."], "caution": "Some of these results are doubtful; see the notes after them.", "values": {"refractive_index_at_long_wavelengths": 2.05, "electronic_permittivity": 4.19, "refractive_index_at_589_nm": 2.34, "refractive_index_at_589_nm_by_polarisation": {"across c": 2.24, "along c": 2.51}, "birefringence_at_long_wavelengths": 0.19, "birefringence_at_589_nm": 0.42, "abbe_number": null, "onset_of_direct_absorption_at_1_per_μm_eV": 2.36, "onset_above_band_gap_eV": 0.07, "onset_of_direct_absorption_at_10_per_μm_eV": 2.41, "direct_absorption_at_589_nm_per_μm": 0, "efficiency_of_an_ideal_solar_cell_0.5_μm_thick_by_direct_absorption_percent": 14.7}, "structure": {"cell": {"a": 4.995, "c": 9.596}, "sites": [["Pd", "2c", "1/3", "2/3", 0.25], ["Ru", "2b", 0, 0, 0], ["F", "12i", 0.0125, 0.317, 0.6182]], "relaxed_in": "r²SCAN", "starting_structure": "a calculated one from the Alexandria database"}, "ground_state": {"method": "r²SCAN", "program": "dft", "energy_above_hull_meV_per_atom": 7, "magnetic_order": "antiferromagnetic", "kind_of_order_is_decided_in_this_method": false}, "notes_on_the_results": {"notes": ["Every transition is moved up by 1.79 eV, which makes the least direct gap 2.34 eV, as in HSE06. The band gap in HSE06 is 2.29 eV, and without phonons nothing is absorbed between the two.", "The transition across r²SCAN's least direct gap is forbidden or nearly so: its Kane energy 2|p|²/m is under 0.01 eV. No transition at that point up to 3.0 eV higher has a mean Kane energy of 1 eV. But absorption is strong just above that gap, so the transition across the least direct gap doesn't describe the edge.", "Some polarisation reaches 1 per μm at 2.36 eV, and at 2.47 eV all of them do, a spread of 0.12 eV. By axis, it is first reached at 2.37 eV across c and 2.36 eV along c.", "Up to 9 eV, the mean ε₂, smoothed, has 6 peaks, of which the lowest in energy and the most prominent are 2.3 at 2.6 eV, 6.8 at 3.2 eV, 2.3 at 4.0 eV and 3.3 at 6.8 eV.", "The mean index rises by 0.1911 from 656 to 486 nm, for an Abbe number of 7.0, which doesn't count, since the crystal absorbs at or near those wavelengths.", "Sunlight (AM1.5G) offers 9.1 mA/cm² above the band gap of 2.29 eV, of which a film 500 nm thick on a mirror, with no reflection at its front, absorbs 8.0. With only the radiative loss of a perfect absorber with that gap, a film's efficiency would be 14.7%. That is as uncertain as the absorption near the edge.", "The shift exceeds the gap that it corrects, so the strength of the absorption near the edge is uncertain. Where that absorption is strong, the index is uncertain too, even at long wavelengths. In a magnet one shift for all transitions is crude, and those within an ion's own shell, which colour many such crystals, are missing. Its magnetic order, with its orbitals, has less symmetry than the given structure, and so adds to any difference between polarisations. Domains, or warmth, would average that part out.", "The order of its spins splits polarisations that the given structure makes alike, so the spread of the onsets is unsure, and the birefringence may owe something to that order.", "The remaining notes are on the crystal's structure and ground state.", "The crystal lies 7 meV per atom above another structure of this formula, one from Alexandria in space group R-3.", "The magnetic order is undecided, since the states that were compared may fill their orbitals differently.", "In its magnetic order, a distortion strains the crystal by up to 0.4% and shifts atoms by up to 0.05 Å, which is averaged out in the structure that is given.", "Without a U, the gap in r²SCAN of a compound with moments on an open d shell can be several times too narrow.", "The ground state leaves out spin–orbit coupling, which is strong on Ru, and can change or remove the moments, and with them the order and any gap."]}, "run_times": {"this_property": ["HSE06 single point with band energies (32 atoms, 20 k-points, bands at 9 k-points, spin-polarised): 2.0 min on 16 vCPUs (AMD EPYC).", "r²SCAN single point with independent-particle optics, 2 runs (32 atoms, 128 k-points, spin-polarised): 68 s (1 k-point for the optics, 81 empty bands) and 51 min (131 empty bands) on 16 vCPUs (AMD EPYC).", "Together these used 14 vCPU-hours."]}}